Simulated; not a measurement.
{"formula": "CaLaRhGe2", "space_group": "C2/m", "property": "optical response and colour of a metal", "method": {"name": "r²SCAN", "program": "dft", "known_error": "In our tests on 21 metals, its reflectance near 633 nm missed the measured one by 4 percentage points in the median, but by 19 to 28 in copper, TiN and AuAl₂, and in an earlier test by 38 in VN."}, "notes": ["The spectrum is that of independent particles, without local fields or spin–orbit coupling. The free electrons' damping isn't calculated, but taken as 0.1 eV. The transitions between bands are smeared by 0.1 eV, and their lifetimes, which would smooth peaks and dips, are left out.", "A reflectance is a flat surface's at normal incidence, and the colour is that of its mirror reflection in daylight. They and ε are means over polarisations. The film is free-standing and has that mean ε, and the sunlight is AM1.5G. The sphere is far smaller than the wavelength, and a value for a range is a mean over photon energy.", "r²SCAN misplaces the f levels of La, so the transitions from or to them are unreliable.", "The lowest plasmon is taken as the first energy at which ε₁ rises through zero with an ε₂ under 2, or under 5 if that zero is sharp. The strongest peak of energy loss can lie far higher. Over 8 eV ε₁ often grazes zero, so the plasmon can be many eV wide, and another zero could have counted. Its energy hasn't been tested against measurement."], "structure": {"cell": {"a": 10.767, "b": 4.368, "c": 11.001, "beta": 115.97}, "sites": [["Ca", "4i", 0.0948, 0, 0.3989], ["La", "4i", 0.2975, 0, 0.8414], ["Rh", "4i", 0.4339, 0, 0.1809], ["Ge", "4i", 0.0463, 0, 0.9152], ["Ge", "4i", 0.3883, 0, 0.387]], "relaxed_in": "r²SCAN", "starting_structure": "a calculated one from the Open Quantum Materials Database"}, "values": {"unscreened_plasma_energy_of_free_electrons_eV": 2.37, "least_unscreened_plasma_energy_over_polarisations_eV": 1.19, "polarisation_of_plasmon_and_onset": "in the direction in which the crystal conducts best", "lowest_plasmon_eV": 13.83, "interband_onset_eV": null, "reflectance_percent": {"450 nm": 45, "550 nm": 44, "633 nm": 45, "650 nm": 45}, "permittivity_at_633_nm": {"ε1": 3.5, "ε2": 14}, "interband_ε2": {"0.5 eV": 40, "0.75 eV": 32, "1 eV": 24, "1.25 eV": 18, "1.5 eV": 18, "2 eV": 14, "3 eV": 11, "5 eV": 7.6}, "colour_CIELAB": {"L*": 72, "a*": 1, "b*": 0, "C*": 1}, "sunlight_absorbed_by_an_opaque_piece_percent": 50, "daylight_through_a_10_nm_film_percent": 32, "width_of_hyperbolic_range_eV": 0.0, "absorption_of_a_small_sphere_in_water_um2_per_um3": {"400 to 700 nm": 18, "700 to 1350 nm": 6.8}, "mean_interband_ε2_from_800_to_2500_nm": 26}, "ground_state": {"method": "r²SCAN", "program": "dft", "energy_above_hull_meV_per_atom": 55, "magnetic_order": "none"}, "notes_on_the_results": {"notes": ["The free electrons' plasma energy is 2.37 eV (3.3 along b, 2.1 along c and 1.2 perpendicular to the bc plane). The plasmon is given for light polarised in the direction in which the crystal conducts best. That polarisation's ε₁ first rises through zero at 1.35 eV, but with an ε₂ of 15 that is too damped to count as a plasmon. The lowest zero that is sharp, or has little loss, is the plasmon at 13.83 eV.", "For light polarised in the direction in which the crystal conducts best, the ε₂ of the transitions between bands is already over 1 at 0.3 eV, the lowest energy that is looked at, so no onset is given. A clear window, in which it stays under 1 just above the plasmon, is looked for only where the plasmon lies under 5 eV.", "At 633 nm, depending on the polarisation, the reflectance runs from 41 to 48%, a contrast of 7 points.", "The absorption of a small sphere of it in water has no strong, clear peak between 0.5 and 5 eV, but rises to 63 μm² per μm³ by 5 eV. The sphere's plasmon needs ε₁ near −3.5 and a small ε₂.", "From 0.3 eV, the lowest energy that is looked at, to 1.40 eV, ε₁ is negative for one polarisation and positive for another, and that is the widest of several such stretches. But to count as hyperbolic it has to be larger in size than ε₂ in both, and no such range is 0.05 eV wide. Within that stretch it comes nearest at 0.48 eV, where ε is −47 + 47i along b and 29 + 34i along a."]}, "run_times": {"this_property": ["r²SCAN single point with independent-particle optics (10 atoms, 288 k-points, 144-point k-mesh for the optics, 177 bands, k·p interpolation between the k-points): 46 s on 16 vCPUs (AMD EPYC)."]}}